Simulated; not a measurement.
{"material": "amorphous Pr₀.₇Ba₀.₃O₀.₈₂N₀.₃₅ on GaN", "family": "amorphous insulators on GaN and silicon carbide", "design": {"channel": "GaN", "host": "Pr", "guest": "Ba", "share": 0.3, "nitrogen": 0.3}, "what": "one periodic stack of amorphous Pr₀.₇Ba₀.₃O₀.₈₂N₀.₃₅ and GaN(0001), with two interfaces", "formula": "Ba14Ga120Pr33H18N139O44", "method": "Quenched from the melt with the learned potential PET-MAD, and partly relaxed in r²SCAN (our DFT code) with the channel's inner planes held. The barriers use this stack's line-up, HSE06 edges for the channel, and dielectric-dependent PBE0 edges for the vibrating glass. The channel is two mirrored halves, whose backs are capped with hydrogen and face each other across a gap.", "check_against_measurements": {"summary": "Barriers for holes were compared with 18 photoemission values from three groups, mostly of simple oxides on GaN. A change of insulator within one group's values was 0.63 eV off, against 1.03 eV for predicting no change, but among the metal oxides alone it was hardly better than predicting no change. Barriers for electrons failed the same check (1.6 eV off, no better than no change), and oxynitrides, the interface's own dipole and the other properties are unchecked.", "properties": {"barrier for holes": {"bar": "missed, with an error in a change of 0.63 eV, where 0.5 was allowed and predicting no change gives 1.03", "least_change_taken_as_resolved": "0.65 eV"}}, "failed": {"barrier for electrons": "an error in a change of 1.63 eV, against a bar of 0.50 and 1.60 for predicting no change"}}, "known_limit": "Against 12 measured cases on GaN and SiC, ten of this method's conduction edges were within about 0.8 eV, as often high as low. MgO's was about 3 eV too low, and that of an oxide of Al and Ti 1.5 eV too high. So a change in the barrier for electrons between insulators was no better than predicting none. Where our DFT code holds a lanthanide's 4f shell in the core, it uses pslibrary's PAW files with an added f projector. That projector was set by agreement with VASP, so a repeat in VASP isn't wholly independent.", "caveats": ["The learned potential treated Pr as La. DFT has Pr with its 4f shell in the core, so the edges leave out any 4f levels.", "By our own rule, a cell is partly crystallised if its cations' strongest Bragg peak is over half a perfect crystal's. Glassy ones have 0.15 to 0.4 of it, and some lie between.", "The hybrid's gaps of these glasses can miss those of real films by about 2 eV either way. Silica's is 9.9 eV against a measured 8.9 (Afanas'ev and Stesmans, 2000), and MgO's barriers on GaN are 2.3 eV for holes and 0.1 for electrons, against a measured 1.2 and 2.8 (Supardan and colleagues, 2019)."], "quench_ps": 13.8, "partly_crystallised": false, "strongest_bragg_peak_of_the_cations": 0.494, "barriers_ev": {"electrons": 0.535, "holes": -1.192}, "r2scan_gap_at_one_k_point_ev": 0.827, "largest_force_left_ev_angstrom": 0.23, "structure_from_learned_potential": {"lattice_angstrom": [[9.567, 5.524, 0.0], [-9.567, 5.524, 0.0], [0.0, 0.0, 53.301]], "sites_fractional": [["Ga", 0.9976, 0.4923, 0.5294], ["Ga", 0.1907, 0.8453, 0.5276], ["Ga", 0.0174, 0.9962, 0.5259], ["Ga", 0.1786, 0.3278, 0.524], ["Ga", 0.3345, 0.6624, 0.5267], ["Ga", 0.3358, 0.191, 0.5213], ["Ga", 0.4766, 0.483, 0.5249], ["Ga", 0.669, 0.8486, 0.5274], ["Ga", 0.4826, 0.9949, 0.5278], ["Ga", 0.6578, 0.3277, 0.528], ["Ga", 0.8329, 0.6688, 0.5298], ["Ga", 0.8173, 0.1366, 0.527], ["N", 0.1655, 0.6626, 0.5165], ["N", 0.3352, 0.0178, 0.5126], ["N", 0.1608, 0.162, 0.5106], ["N", 0.3271, 0.5015, 0.5113], ["N", 0.4963, 0.8346, 0.5149], ["N", 0.5109, 0.3421, 0.5113], ["N", 0.6567, 0.6651, 0.5187], ["N", 0.8446, 0.9907, 0.5134], ["N", 0.661, 0.1605, 0.5158], ["N", 0.8312, 0.4972, 0.5175], ["N", 0.0074, 0.8245, 0.5157], ["N", 0.9957, 0.3203, 0.518], ["Ga", 0.1662, 0.6658, 0.4787], ["Ga", 0.3336, 0.0015, 0.4767], ["Ga", 0.1649, 0.1653, 0.4753], ["Ga", 0.333, 0.501, 0.4759], ["Ga", 0.4995, 0.8335, 0.4779], ["Ga", 0.5025, 0.3346, 0.4758], ["Ga", 0.6658, 0.6668, 0.479], ["Ga", 0.8354, 0.999, 0.4772], ["Ga", 0.6653, 0.1661, 0.4784], ["Ga", 0.8329, 0.4997, 0.4792], ["Ga", 0.0011, 0.8317, 0.4785], ["Ga", 0.9991, 0.3317, 0.4787], ["N", 0.0, 0.5, 0.4657], ["N", 0.1667, 0.8333, 0.4657], ["N", 0.0, 0.0, 0.4657], ["N", 0.1667, 0.3333, 0.4657], ["N", 0.3333, 0.6667, 0.4657], ["N", 0.3333, 0.1667, 0.4657], ["N", 0.5, 0.5, 0.4657], ["N", 0.6667, 0.8333, 0.4657], ["N", 0.5, 0.0, 0.4657], ["N", 0.6667, 0.3333, 0.4657], ["N", 0.8333, 0.6667, 0.4657], ["N", 0.8333, 0.1667, 0.4657], ["Ga", 0.0, 0.5, 0.4289], ["Ga", 0.1667, 0.8333, 0.4289], ["Ga", 0.0, 0.0, 0.4289], ["Ga", 0.1667, 0.3333, 0.4289], ["Ga", 0.3333, 0.6667, 0.4289], ["Ga", 0.3333, 0.1667, 0.4289], ["Ga", 0.5, 0.5, 0.4289], ["Ga", 0.6667, 0.8333, 0.4289], ["Ga", 0.5, 0.0, 0.4289], ["Ga", 0.6667, 0.3333, 0.4289], ["Ga", 0.8333, 0.6667, 0.4289], ["Ga", 0.8333, 0.1667, 0.4289], ["N", 0.1667, 0.6667, 0.4169], ["N", 0.3333, 1.0, 0.4169], ["N", 0.1667, 0.1667, 0.4169], ["N", 0.3333, 0.5, 0.4169], ["N", 0.5, 0.8333, 0.4169], ["N", 0.5, 0.3333, 0.4169], ["N", 0.6667, 0.6667, 0.4169], ["N", 0.8333, 1.0, 0.4169], ["N", 0.6667, 0.1667, 0.4169], ["N", 0.8333, 0.5, 0.4169], ["N", 0.0, 0.8333, 0.4169], ["N", 1.0, 0.3333, 0.4169], ["Ga", 0.1667, 0.6667, 0.3802], ["Ga", 0.3333, 1.0, 0.3802], ["Ga", 0.1667, 0.1667, 0.3802], ["Ga", 0.3333, 0.5, 0.3802], ["Ga", 0.5, 0.8333, 0.3802], ["Ga", 0.5, 0.3333, 0.3802], ["Ga", 0.6667, 0.6667, 0.3802], ["Ga", 0.8333, 1.0, 0.3802], ["Ga", 0.6667, 0.1667, 0.3802], ["Ga", 0.8333, 0.5, 0.3802], ["Ga", 0.0, 0.8333, 0.3802], ["Ga", 1.0, 0.3333, 0.3802], ["N", 0.0, 0.5, 0.3682], ["N", 0.1667, 0.8333, 0.3682], ["N", 0.0, 0.0, 0.3682], ["N", 0.1667, 0.3333, 0.3682], ["N", 0.3333, 0.6667, 0.3682], ["N", 0.3333, 0.1667, 0.3682], ["N", 0.5, 0.5, 0.3682], ["N", 0.6667, 0.8333, 0.3682], ["N", 0.5, 0.0, 0.3682], ["N", 0.6667, 0.3333, 0.3682], ["N", 0.8333, 0.6667, 0.3682], ["N", 0.8333, 0.1667, 0.3682], ["Ga", 0.0, 0.5, 0.3315], ["Ga", 0.1667, 0.8333, 0.3315], ["Ga", 0.0, 0.0, 0.3315], ["Ga", 0.1667, 0.3333, 0.3315], ["Ga", 0.3333, 0.6667, 0.3315], ["Ga", 0.3333, 0.1667, 0.3315], ["Ga", 0.5, 0.5, 0.3315], ["Ga", 0.6667, 0.8333, 0.3315], ["Ga", 0.5, 0.0, 0.3315], ["Ga", 0.6667, 0.3333, 0.3315], ["Ga", 0.8333, 0.6667, 0.3315], ["Ga", 0.8333, 0.1667, 0.3315], ["N", 0.1667, 0.6667, 0.3195], ["N", 0.3333, 1.0, 0.3195], ["N", 0.1667, 0.1667, 0.3195], ["N", 0.3333, 0.5, 0.3195], ["N", 0.5, 0.8333, 0.3195], ["N", 0.5, 0.3333, 0.3195], ["N", 0.6667, 0.6667, 0.3195], ["N", 0.8333, 1.0, 0.3195], ["N", 0.6667, 0.1667, 0.3195], ["N", 0.8333, 0.5, 0.3195], ["N", 0.0, 0.8333, 0.3195], ["N", 1.0, 0.3333, 0.3195], ["H", 0.3333, 1.0, 0.3003], ["H", 0.1667, 0.1667, 0.3003], ["H", 0.3333, 0.5, 0.3003], ["H", 0.5, 0.8333, 0.3003], ["H", 0.6667, 0.6667, 0.3003], ["H", 0.6667, 0.1667, 0.3003], ["H", 0.8333, 0.5, 0.3003], ["H", 0.0, 0.8333, 0.3003], ["H", 1.0, 0.3333, 0.3003], ["Ga", 0.9941, 0.4937, 0.0096], ["Ga", 0.1762, 0.8281, 0.9997], ["Ga", 0.0123, 0.0025, 0.9967], ["Ga", 0.1786, 0.3425, 0.008], ["Ga", 0.3294, 0.6939, 0.9985], ["Ga", 0.3576, 0.1765, 0.9997], ["Ga", 0.4947, 0.507, 0.9976], ["Ga", 0.6706, 0.8417, 0.9948], ["Ga", 0.4957, 0.0135, 0.9986], ["Ga", 0.6476, 0.3124, 0.9999], ["Ga", 0.8259, 0.6583, 0.9976], ["Ga", 0.8418, 0.172, 0.9991], ["N", 0.1579, 0.6609, 0.015], ["N", 0.3279, 0.0005, 0.0134], ["N", 0.1795, 0.1727, 0.0103], ["N", 0.3357, 0.5197, 0.0115], ["N", 0.5055, 0.8461, 0.0104], ["N", 0.5039, 0.3479, 0.0134], ["N", 0.6667, 0.6717, 0.01], ["N", 0.8445, 0.0042, 0.0097], ["N", 0.6737, 0.1644, 0.0127], ["N", 0.8228, 0.4888, 0.0107], ["N", 0.0013, 0.8274, 0.0089], ["N", 0.0058, 0.3325, 0.0141], ["Ga", 0.1688, 0.6686, 0.0508], ["Ga", 0.3334, 0.9999, 0.0493], ["Ga", 0.1679, 0.1637, 0.0489], ["Ga", 0.3377, 0.5061, 0.0491], ["Ga", 0.5027, 0.8363, 0.0475], ["Ga", 0.5002, 0.3355, 0.0492], ["Ga", 0.6663, 0.6682, 0.0472], ["Ga", 0.8339, 0.9991, 0.0471], ["Ga", 0.6671, 0.1655, 0.0488], ["Ga", 0.8282, 0.4991, 0.0493], ["Ga", 0.0002, 0.8322, 0.0473], ["Ga", 0.9986, 0.3304, 0.0511], ["N", 0.0, 0.5, 0.0607], ["N", 0.1667, 0.8333, 0.0607], ["N", 0.0, 0.0, 0.0607], ["N", 0.1667, 0.3333, 0.0607], ["N", 0.3333, 0.6667, 0.0607], ["N", 0.3333, 0.1667, 0.0607], ["N", 0.5, 0.5, 0.0607], ["N", 0.6667, 0.8333, 0.0607], ["N", 0.5, 0.0, 0.0607], ["N", 0.6667, 0.3333, 0.0607], ["N", 0.8333, 0.6667, 0.0607], ["N", 0.8333, 0.1667, 0.0607], ["Ga", 0.0, 0.5, 0.0975], ["Ga", 0.1667, 0.8333, 0.0975], ["Ga", 0.0, 0.0, 0.0975], ["Ga", 0.1667, 0.3333, 0.0975], ["Ga", 0.3333, 0.6667, 0.0975], ["Ga", 0.3333, 0.1667, 0.0975], ["Ga", 0.5, 0.5, 0.0975], ["Ga", 0.6667, 0.8333, 0.0975], ["Ga", 0.5, 0.0, 0.0975], ["Ga", 0.6667, 0.3333, 0.0975], ["Ga", 0.8333, 0.6667, 0.0975], ["Ga", 0.8333, 0.1667, 0.0975], ["N", 0.1667, 0.6667, 0.1095], ["N", 0.3333, 1.0, 0.1095], ["N", 0.1667, 0.1667, 0.1095], ["N", 0.3333, 0.5, 0.1095], ["N", 0.5, 0.8333, 0.1095], ["N", 0.5, 0.3333, 0.1095], ["N", 0.6667, 0.6667, 0.1095], ["N", 0.8333, 1.0, 0.1095], ["N", 0.6667, 0.1667, 0.1095], ["N", 0.8333, 0.5, 0.1095], ["N", 0.0, 0.8333, 0.1095], ["N", 1.0, 0.3333, 0.1095], ["Ga", 0.1667, 0.6667, 0.1462], ["Ga", 0.3333, 1.0, 0.1462], ["Ga", 0.1667, 0.1667, 0.1462], ["Ga", 0.3333, 0.5, 0.1462], ["Ga", 0.5, 0.8333, 0.1462], ["Ga", 0.5, 0.3333, 0.1462], ["Ga", 0.6667, 0.6667, 0.1462], ["Ga", 0.8333, 1.0, 0.1462], ["Ga", 0.6667, 0.1667, 0.1462], ["Ga", 0.8333, 0.5, 0.1462], ["Ga", 0.0, 0.8333, 0.1462], ["Ga", 1.0, 0.3333, 0.1462], ["N", 0.0, 0.5, 0.1582], ["N", 0.1667, 0.8333, 0.1582], ["N", 0.0, 0.0, 0.1582], ["N", 0.1667, 0.3333, 0.1582], ["N", 0.3333, 0.6667, 0.1582], ["N", 0.3333, 0.1667, 0.1582], ["N", 0.5, 0.5, 0.1582], ["N", 0.6667, 0.8333, 0.1582], ["N", 0.5, 0.0, 0.1582], ["N", 0.6667, 0.3333, 0.1582], ["N", 0.8333, 0.6667, 0.1582], ["N", 0.8333, 0.1667, 0.1582], ["Ga", 0.0, 0.5, 0.1949], ["Ga", 0.1667, 0.8333, 0.1949], ["Ga", 0.0, 0.0, 0.1949], ["Ga", 0.1667, 0.3333, 0.1949], ["Ga", 0.3333, 0.6667, 0.1949], ["Ga", 0.3333, 0.1667, 0.1949], ["Ga", 0.5, 0.5, 0.1949], ["Ga", 0.6667, 0.8333, 0.1949], ["Ga", 0.5, 0.0, 0.1949], ["Ga", 0.6667, 0.3333, 0.1949], ["Ga", 0.8333, 0.6667, 0.1949], ["Ga", 0.8333, 0.1667, 0.1949], ["N", 0.1667, 0.6667, 0.2069], ["N", 0.3333, 1.0, 0.2069], ["N", 0.1667, 0.1667, 0.2069], ["N", 0.3333, 0.5, 0.2069], ["N", 0.5, 0.8333, 0.2069], ["N", 0.5, 0.3333, 0.2069], ["N", 0.6667, 0.6667, 0.2069], ["N", 0.8333, 1.0, 0.2069], ["N", 0.6667, 0.1667, 0.2069], ["N", 0.8333, 0.5, 0.2069], ["N", 0.0, 0.8333, 0.2069], ["N", 1.0, 0.3333, 0.2069], ["H", 0.3333, 1.0, 0.2261], ["H", 0.1667, 0.1667, 0.2261], ["H", 0.3333, 0.5, 0.2261], ["H", 0.5, 0.8333, 0.2261], ["H", 0.6667, 0.6667, 0.2261], ["H", 0.6667, 0.1667, 0.2261], ["H", 0.8333, 0.5, 0.2261], ["H", 0.0, 0.8333, 0.2261], ["H", 1.0, 0.3333, 0.2261], ["O", 0.3668, 0.6313, 0.5605], ["Pr", 0.8597, 0.6776, 0.8053], ["O", 0.6047, 0.2906, 0.5623], ["Pr", 0.7519, 0.7412, 0.6447], ["O", 0.6743, 0.2519, 0.7291], ["Ba", 0.5817, 0.5379, 0.5822], ["N", 0.3469, 0.0679, 0.9031], ["O", 0.3417, 0.4908, 0.7392], ["N", 0.8389, 0.194, 0.8056], ["O", 0.2918, 0.616, 0.8152], ["O", 0.1795, 0.7501, 0.8691], ["O", 0.1893, 0.2768, 0.8004], ["Pr", 0.8073, 0.1716, 0.7051], ["O", 0.507, 0.0902, 0.6604], ["O", 0.6163, 0.953, 0.7216], ["N", 0.2987, 0.1184, 0.7562], ["Pr", 0.6597, 0.7331, 0.8743], ["Pr", 0.3474, 0.6384, 0.6404], ["O", 0.8713, 0.8303, 0.8925], ["N", 0.2875, 0.4433, 0.6159], ["O", 0.6532, 0.7722, 0.6042], ["Pr", 0.5683, 0.5337, 0.7548], ["N", 0.4456, 0.4711, 0.9629], ["O", 0.2902, 0.7435, 0.7289], ["O", 0.5747, 0.1344, 0.7825], ["Pr", 0.7704, 0.8966, 0.7497], ["O", 0.807, 0.6133, 0.963], ["O", 0.4939, 0.8049, 0.8975], ["Ba", 0.6831, 0.309, 0.8287], ["O", 0.74, 0.4921, 0.7795], ["O", 0.4554, 0.9934, 0.8349], ["N", 0.7171, 0.2395, 0.619], ["O", 0.9734, 0.1931, 0.5937], ["Pr", 0.4953, 0.7293, 0.7047], ["Ba", 0.945, 0.4479, 0.6483], ["Pr", 0.2896, 0.9266, 0.6417], ["O", 0.7038, 0.21, 0.8739], ["O", 0.2137, 0.5252, 0.9224], ["Pr", 0.7901, 0.2484, 0.5798], ["N", 0.6773, 0.6866, 0.7225], ["Ba", 0.052, 0.6, 0.9468], ["Pr", 0.1845, 0.4043, 0.5793], ["O", 0.4446, 0.8792, 0.621], ["O", 0.6208, 0.6096, 0.9181], ["N", 0.5802, 0.7237, 0.7774], ["Pr", 0.1094, 0.9136, 0.8852], ["Pr", 0.2615, 0.5899, 0.8817], ["O", 0.9174, 0.8665, 0.7755], ["Pr", 0.6648, 0.0323, 0.6431], ["Pr", 0.4763, 0.056, 0.7436], ["Pr", 0.8805, 0.9433, 0.584], ["O", 0.899, 0.1214, 0.9141], ["O", 0.8816, 0.2394, 0.9667], ["Pr", 0.1631, 0.2659, 0.7572], ["Pr", 0.4928, 0.0039, 0.8787], ["O", 0.9326, 0.4353, 0.6964], ["N", 0.0733, 0.8136, 0.9258], ["Ba", 0.1173, 0.8523, 0.7551], ["O", 0.8781, 0.1574, 0.6622], ["N", 0.7217, 0.5186, 0.6507], ["N", 0.667, 0.8497, 0.9595], ["N", 0.7106, 0.0, 0.5569], ["Ba", 0.9935, 0.0423, 0.8187], ["O", 0.0609, 0.0183, 0.9626], ["O", 0.7206, 0.937, 0.8475], ["O", 0.1521, 0.6872, 0.6295], ["O", 0.3246, 0.8687, 0.782], ["Pr", 0.3466, 0.1054, 0.7994], ["O", 0.9478, 0.9073, 0.6237], ["Ba", 0.9121, 0.5419, 0.8702], ["Pr", 0.6254, 0.9778, 0.8105], ["O", 0.9981, 0.4738, 0.5652], ["Ba", 0.0934, 0.2613, 0.9434], ["Ba", 0.4622, 0.516, 0.8197], ["O", 0.0845, 0.011, 0.5595], ["Pr", 0.4663, 0.6724, 0.939], ["N", 0.328, 0.9029, 0.5576], ["Ba", 0.0967, 0.1791, 0.6363], ["Pr", 0.3316, 0.6667, 0.7702], ["Pr", 0.2691, 0.9885, 0.945], ["Ba", 0.6883, 0.0779, 0.9394], ["O", 0.8322, 0.6962, 0.5645], ["N", 0.5038, 0.1772, 0.9735], ["O", 0.1175, 0.9003, 0.8131], ["Pr", 0.5968, 0.4342, 0.944], ["O", 0.4477, 0.2803, 0.8288], ["Pr", 0.8628, 0.825, 0.9369], ["N", 0.3319, 0.3312, 0.5501], ["Pr", 0.1415, 0.5136, 0.7178], ["Pr", 0.8294, 0.3117, 0.7672], ["Pr", 0.2259, 0.7802, 0.8254], ["Ba", 0.0602, 0.7135, 0.5852], ["Pr", 0.4909, 0.8444, 0.5801], ["O", 0.2802, 0.5743, 0.6809], ["O", 0.0475, 0.4035, 0.8631], ["Pr", 0.5545, 0.2862, 0.6363], ["O", 0.9796, 0.5708, 0.8239], ["N", 0.2792, 0.7934, 0.9709], ["Pr", 0.0706, 0.4049, 0.8148], ["N", 0.3201, 0.1099, 0.6173], ["N", 0.9323, 0.1676, 0.7385], ["O", 0.7343, 0.6101, 0.8426], ["O", 0.423, 0.5395, 0.8658], ["Ba", 0.3475, 0.2765, 0.8718], ["Pr", 0.3297, 0.1172, 0.5751], ["Pr", 0.8993, 0.1562, 0.8735], ["O", 0.5811, 0.7845, 0.6622], ["O", 0.0912, 0.1091, 0.8644], ["N", 0.0848, 0.4609, 0.7673], ["Ba", 0.7309, 0.4808, 0.7015]]}, "structure_after_r2scan": {"lattice_angstrom": [[9.567, 5.524, 0.0], [-9.567, 5.524, 0.0], [0.0, 0.0, 53.301]], "sites_fractional": [["Ga", 0.9972, 0.4908, 0.5298], ["Ga", 0.1909, 0.8447, 0.5282], ["Ga", 0.0171, 0.9953, 0.5263], ["Ga", 0.1783, 0.3269, 0.5244], ["Ga", 0.3341, 0.6614, 0.5269], ["Ga", 0.3356, 0.1903, 0.5217], ["Ga", 0.4766, 0.4828, 0.5257], ["Ga", 0.6684, 0.8481, 0.5277], ["Ga", 0.4821, 0.9937, 0.5284], ["Ga", 0.657, 0.3255, 0.5281], ["Ga", 0.832, 0.6681, 0.5303], ["Ga", 0.8168, 0.1357, 0.5271], ["N", 0.165, 0.6617, 0.5166], ["N", 0.335, 0.0171, 0.5127], ["N", 0.1604, 0.1608, 0.5107], ["N", 0.3272, 0.5005, 0.5115], ["N", 0.4958, 0.8338, 0.5149], ["N", 0.5103, 0.3417, 0.5115], ["N", 0.6569, 0.6649, 0.5186], ["N", 0.8444, 0.9899, 0.5135], ["N", 0.6607, 0.159, 0.5157], ["N", 0.8308, 0.4962, 0.5177], ["N", 0.0069, 0.8237, 0.5159], ["N", 0.9953, 0.3196, 0.5178], ["Ga", 0.1661, 0.6657, 0.4789], ["Ga", 0.3336, 0.0016, 0.477], ["Ga", 0.1649, 0.1653, 0.4755], ["Ga", 0.333, 0.5009, 0.4762], ["Ga", 0.4995, 0.8336, 0.4781], ["Ga", 0.5025, 0.3347, 0.4761], ["Ga", 0.6654, 0.6667, 0.4794], ["Ga", 0.8355, 0.9989, 0.4774], ["Ga", 0.665, 0.1657, 0.4786], ["Ga", 0.8328, 0.4998, 0.4795], ["Ga", 0.0012, 0.8315, 0.4788], ["Ga", 0.999, 0.3314, 0.479], ["N", 0.0, 0.5, 0.4657], ["N", 0.1667, 0.8333, 0.4657], ["N", 0.0, 0.0, 0.4657], ["N", 0.1667, 0.3333, 0.4657], ["N", 0.3333, 0.6667, 0.4657], ["N", 0.3333, 0.1667, 0.4657], ["N", 0.5, 0.5, 0.4657], ["N", 0.6667, 0.8333, 0.4657], ["N", 0.5, 0.0, 0.4657], ["N", 0.6667, 0.3333, 0.4657], ["N", 0.8333, 0.6667, 0.4657], ["N", 0.8333, 0.1667, 0.4657], ["Ga", 0.0, 0.5, 0.4289], ["Ga", 0.1667, 0.8333, 0.4289], ["Ga", 0.0, 0.0, 0.4289], ["Ga", 0.1667, 0.3333, 0.4289], ["Ga", 0.3333, 0.6667, 0.4289], ["Ga", 0.3333, 0.1667, 0.4289], ["Ga", 0.5, 0.5, 0.4289], ["Ga", 0.6667, 0.8333, 0.4289], ["Ga", 0.5, 0.0, 0.4289], ["Ga", 0.6667, 0.3333, 0.4289], ["Ga", 0.8333, 0.6667, 0.4289], ["Ga", 0.8333, 0.1667, 0.4289], ["N", 0.1667, 0.6667, 0.4169], ["N", 0.3333, 1.0, 0.4169], ["N", 0.1667, 0.1667, 0.4169], ["N", 0.3333, 0.5, 0.4169], ["N", 0.5, 0.8333, 0.4169], ["N", 0.5, 0.3333, 0.4169], ["N", 0.6667, 0.6667, 0.4169], ["N", 0.8333, 1.0, 0.4169], ["N", 0.6667, 0.1667, 0.4169], ["N", 0.8333, 0.5, 0.4169], ["N", 0.0, 0.8333, 0.4169], ["N", 1.0, 0.3333, 0.4169], ["Ga", 0.1667, 0.6667, 0.3802], ["Ga", 0.3333, 1.0, 0.3802], ["Ga", 0.1667, 0.1667, 0.3802], ["Ga", 0.3333, 0.5, 0.3802], ["Ga", 0.5, 0.8333, 0.3802], ["Ga", 0.5, 0.3333, 0.3802], ["Ga", 0.6667, 0.6667, 0.3802], ["Ga", 0.8333, 1.0, 0.3802], ["Ga", 0.6667, 0.1667, 0.3802], ["Ga", 0.8333, 0.5, 0.3802], ["Ga", 0.0, 0.8333, 0.3802], ["Ga", 1.0, 0.3333, 0.3802], ["N", 0.0, 0.5, 0.3682], ["N", 0.1667, 0.8333, 0.3682], ["N", 0.0, 0.0, 0.3682], ["N", 0.1667, 0.3333, 0.3682], ["N", 0.3333, 0.6667, 0.3682], ["N", 0.3333, 0.1667, 0.3682], ["N", 0.5, 0.5, 0.3682], ["N", 0.6667, 0.8333, 0.3682], ["N", 0.5, 0.0, 0.3682], ["N", 0.6667, 0.3333, 0.3682], ["N", 0.8333, 0.6667, 0.3682], ["N", 0.8333, 0.1667, 0.3682], ["Ga", 0.0, 0.5, 0.3315], ["Ga", 0.1667, 0.8333, 0.3315], ["Ga", 0.0, 0.0, 0.3315], ["Ga", 0.1667, 0.3333, 0.3315], ["Ga", 0.3333, 0.6667, 0.3315], ["Ga", 0.3333, 0.1667, 0.3315], ["Ga", 0.5, 0.5, 0.3315], ["Ga", 0.6667, 0.8333, 0.3315], ["Ga", 0.5, 0.0, 0.3315], ["Ga", 0.6667, 0.3333, 0.3315], ["Ga", 0.8333, 0.6667, 0.3315], ["Ga", 0.8333, 0.1667, 0.3315], ["N", 0.1667, 0.6667, 0.3195], ["N", 0.3333, 1.0, 0.3195], ["N", 0.1667, 0.1667, 0.3195], ["N", 0.3333, 0.5, 0.3195], ["N", 0.5, 0.8333, 0.3195], ["N", 0.5, 0.3333, 0.3195], ["N", 0.6667, 0.6667, 0.3195], ["N", 0.8333, 1.0, 0.3195], ["N", 0.6667, 0.1667, 0.3195], ["N", 0.8333, 0.5, 0.3195], ["N", 0.0, 0.8333, 0.3195], ["N", 1.0, 0.3333, 0.3195], ["H", 0.3333, 1.0, 0.3003], ["H", 0.1667, 0.1667, 0.3003], ["H", 0.3333, 0.5, 0.3003], ["H", 0.5, 0.8333, 0.3003], ["H", 0.6667, 0.6667, 0.3003], ["H", 0.6667, 0.1667, 0.3003], ["H", 0.8333, 0.5, 0.3003], ["H", 0.0, 0.8333, 0.3003], ["H", 1.0, 0.3333, 0.3003], ["Ga", 0.9928, 0.4931, 0.0078], ["Ga", 0.1757, 0.8299, 0.999], ["Ga", 0.0129, 0.0041, 0.9967], ["Ga", 0.1794, 0.3436, 0.008], ["Ga", 0.3278, 0.6962, 0.9976], ["Ga", 0.3576, 0.1771, 0.9989], ["Ga", 0.4952, 0.5101, 0.9974], ["Ga", 0.668, 0.8448, 0.9942], ["Ga", 0.4967, 0.0168, 0.998], ["Ga", 0.6468, 0.3143, 0.9995], ["Ga", 0.8267, 0.663, 0.9977], ["Ga", 0.8416, 0.1752, 0.9987], ["N", 0.1563, 0.6611, 0.0145], ["N", 0.3283, 0.0012, 0.0132], ["N", 0.1801, 0.1741, 0.0106], ["N", 0.3355, 0.5211, 0.0115], ["N", 0.5027, 0.8473, 0.0104], ["N", 0.503, 0.3494, 0.0133], ["N", 0.6669, 0.6751, 0.0101], ["N", 0.8446, 0.0069, 0.0095], ["N", 0.6734, 0.1663, 0.0127], ["N", 0.8228, 0.4911, 0.0107], ["N", 0.0021, 0.8302, 0.0093], ["N", 0.0064, 0.3336, 0.0142], ["Ga", 0.168, 0.6679, 0.0502], ["Ga", 0.3334, 0.0, 0.0489], ["Ga", 0.1683, 0.164, 0.0485], ["Ga", 0.3378, 0.5067, 0.0488], ["Ga", 0.5021, 0.8364, 0.0471], ["Ga", 0.5, 0.3357, 0.0488], ["Ga", 0.6664, 0.6688, 0.0469], ["Ga", 0.834, 0.9997, 0.0467], ["Ga", 0.6669, 0.1656, 0.0486], ["Ga", 0.8284, 0.4991, 0.0487], ["Ga", 0.0005, 0.8325, 0.0471], ["Ga", 0.9987, 0.3311, 0.0507], ["N", 0.0, 0.5, 0.0607], ["N", 0.1667, 0.8333, 0.0607], ["N", 0.0, 0.0, 0.0607], ["N", 0.1667, 0.3333, 0.0607], ["N", 0.3333, 0.6667, 0.0607], ["N", 0.3333, 0.1667, 0.0607], ["N", 0.5, 0.5, 0.0607], ["N", 0.6667, 0.8333, 0.0607], ["N", 0.5, 0.0, 0.0607], ["N", 0.6667, 0.3333, 0.0607], ["N", 0.8333, 0.6667, 0.0607], ["N", 0.8333, 0.1667, 0.0607], ["Ga", 0.0, 0.5, 0.0975], ["Ga", 0.1667, 0.8333, 0.0975], ["Ga", 0.0, 0.0, 0.0975], ["Ga", 0.1667, 0.3333, 0.0975], ["Ga", 0.3333, 0.6667, 0.0975], ["Ga", 0.3333, 0.1667, 0.0975], ["Ga", 0.5, 0.5, 0.0975], ["Ga", 0.6667, 0.8333, 0.0975], ["Ga", 0.5, 0.0, 0.0975], ["Ga", 0.6667, 0.3333, 0.0975], ["Ga", 0.8333, 0.6667, 0.0975], ["Ga", 0.8333, 0.1667, 0.0975], ["N", 0.1667, 0.6667, 0.1095], ["N", 0.3333, 1.0, 0.1095], ["N", 0.1667, 0.1667, 0.1095], ["N", 0.3333, 0.5, 0.1095], ["N", 0.5, 0.8333, 0.1095], ["N", 0.5, 0.3333, 0.1095], ["N", 0.6667, 0.6667, 0.1095], ["N", 0.8333, 1.0, 0.1095], ["N", 0.6667, 0.1667, 0.1095], ["N", 0.8333, 0.5, 0.1095], ["N", 0.0, 0.8333, 0.1095], ["N", 1.0, 0.3333, 0.1095], ["Ga", 0.1667, 0.6667, 0.1462], ["Ga", 0.3333, 1.0, 0.1462], ["Ga", 0.1667, 0.1667, 0.1462], ["Ga", 0.3333, 0.5, 0.1462], ["Ga", 0.5, 0.8333, 0.1462], ["Ga", 0.5, 0.3333, 0.1462], ["Ga", 0.6667, 0.6667, 0.1462], ["Ga", 0.8333, 1.0, 0.1462], ["Ga", 0.6667, 0.1667, 0.1462], ["Ga", 0.8333, 0.5, 0.1462], ["Ga", 0.0, 0.8333, 0.1462], ["Ga", 1.0, 0.3333, 0.1462], ["N", 0.0, 0.5, 0.1582], ["N", 0.1667, 0.8333, 0.1582], ["N", 0.0, 0.0, 0.1582], ["N", 0.1667, 0.3333, 0.1582], ["N", 0.3333, 0.6667, 0.1582], ["N", 0.3333, 0.1667, 0.1582], ["N", 0.5, 0.5, 0.1582], ["N", 0.6667, 0.8333, 0.1582], ["N", 0.5, 0.0, 0.1582], ["N", 0.6667, 0.3333, 0.1582], ["N", 0.8333, 0.6667, 0.1582], ["N", 0.8333, 0.1667, 0.1582], ["Ga", 0.0, 0.5, 0.1949], ["Ga", 0.1667, 0.8333, 0.1949], ["Ga", 0.0, 0.0, 0.1949], ["Ga", 0.1667, 0.3333, 0.1949], ["Ga", 0.3333, 0.6667, 0.1949], ["Ga", 0.3333, 0.1667, 0.1949], ["Ga", 0.5, 0.5, 0.1949], ["Ga", 0.6667, 0.8333, 0.1949], ["Ga", 0.5, 0.0, 0.1949], ["Ga", 0.6667, 0.3333, 0.1949], ["Ga", 0.8333, 0.6667, 0.1949], ["Ga", 0.8333, 0.1667, 0.1949], ["N", 0.1667, 0.6667, 0.2069], ["N", 0.3333, 1.0, 0.2069], ["N", 0.1667, 0.1667, 0.2069], ["N", 0.3333, 0.5, 0.2069], ["N", 0.5, 0.8333, 0.2069], ["N", 0.5, 0.3333, 0.2069], ["N", 0.6667, 0.6667, 0.2069], ["N", 0.8333, 1.0, 0.2069], ["N", 0.6667, 0.1667, 0.2069], ["N", 0.8333, 0.5, 0.2069], ["N", 0.0, 0.8333, 0.2069], ["N", 1.0, 0.3333, 0.2069], ["H", 0.3333, 1.0, 0.2261], ["H", 0.1667, 0.1667, 0.2261], ["H", 0.3333, 0.5, 0.2261], ["H", 0.5, 0.8333, 0.2261], ["H", 0.6667, 0.6667, 0.2261], ["H", 0.6667, 0.1667, 0.2261], ["H", 0.8333, 0.5, 0.2261], ["H", 0.0, 0.8333, 0.2261], ["H", 1.0, 0.3333, 0.2261], ["O", 0.3638, 0.6299, 0.5605], ["Pr", 0.867, 0.6748, 0.8075], ["O", 0.602, 0.2839, 0.5618], ["Pr", 0.7433, 0.7384, 0.6438], ["O", 0.6786, 0.2484, 0.7282], ["Ba", 0.5777, 0.5323, 0.5848], ["N", 0.3367, 0.0378, 0.9004], ["O", 0.3424, 0.4775, 0.7408], ["N", 0.8407, 0.1638, 0.8022], ["O", 0.2863, 0.5936, 0.8157], ["O", 0.1451, 0.6965, 0.8701], ["O", 0.1902, 0.2579, 0.799], ["Pr", 0.8098, 0.1685, 0.7034], ["O", 0.5016, 0.0856, 0.6608], ["O", 0.6252, 0.9565, 0.7199], ["N", 0.2904, 0.0942, 0.755], ["Pr", 0.6497, 0.7225, 0.8738], ["Pr", 0.3411, 0.6352, 0.6419], ["O", 0.8696, 0.8649, 0.8907], ["N", 0.2894, 0.4467, 0.6158], ["O", 0.6501, 0.7708, 0.6037], ["Pr", 0.5719, 0.5586, 0.7568], ["N", 0.4467, 0.4805, 0.963], ["O", 0.2938, 0.732, 0.7291], ["O", 0.5583, 0.1064, 0.7832], ["Pr", 0.784, 0.9024, 0.7489], ["O", 0.8088, 0.6229, 0.9636], ["O", 0.4789, 0.7821, 0.8956], ["Ba", 0.6823, 0.3072, 0.8158], ["O", 0.6891, 0.4946, 0.7861], ["O", 0.4333, 0.9567, 0.8345], ["N", 0.7121, 0.2288, 0.6183], ["O", 0.975, 0.1901, 0.593], ["Pr", 0.5004, 0.7292, 0.7052], ["Ba", 0.9386, 0.4434, 0.6488], ["Pr", 0.2887, 0.9263, 0.6408], ["O", 0.7197, 0.1871, 0.8825], ["O", 0.2147, 0.5198, 0.923], ["Pr", 0.7914, 0.2432, 0.5798], ["N", 0.6866, 0.6923, 0.7225], ["Ba", 0.0466, 0.6042, 0.9447], ["Pr", 0.1848, 0.4015, 0.5794], ["O", 0.4381, 0.8712, 0.6208], ["O", 0.6296, 0.6284, 0.9178], ["N", 0.582, 0.7585, 0.7765], ["Pr", 0.0976, 0.8828, 0.8829], ["Pr", 0.2551, 0.5629, 0.8811], ["O", 0.9207, 0.8515, 0.7752], ["Pr", 0.6559, 0.0244, 0.6436], ["Pr", 0.4828, 0.0523, 0.743], ["Pr", 0.8789, 0.9416, 0.5845], ["O", 0.9086, 0.0994, 0.9195], ["O", 0.8836, 0.2576, 0.9673], ["Pr", 0.1832, 0.2457, 0.7559], ["Pr", 0.5046, 0.9888, 0.8762], ["O", 0.9343, 0.4313, 0.6967], ["N", 0.0594, 0.8116, 0.925], ["Ba", 0.1108, 0.8301, 0.7518], ["O", 0.8751, 0.1546, 0.6614], ["N", 0.7131, 0.5157, 0.6493], ["N", 0.6596, 0.8616, 0.9595], ["N", 0.7098, 0.9978, 0.5569], ["Ba", 0.9886, 0.0287, 0.8174], ["O", 0.0646, 0.0237, 0.9632], ["O", 0.6987, 0.9312, 0.8509], ["O", 0.1469, 0.6809, 0.6307], ["O", 0.2922, 0.8407, 0.7841], ["Pr", 0.3316, 0.0687, 0.8002], ["O", 0.9462, 0.9076, 0.6236], ["Ba", 0.8919, 0.4623, 0.8695], ["Pr", 0.6159, 0.9527, 0.8091], ["O", 0.9965, 0.4712, 0.5654], ["Ba", 0.1033, 0.2708, 0.945], ["Ba", 0.4638, 0.4934, 0.8196], ["O", 0.0823, 0.0084, 0.5596], ["Pr", 0.467, 0.6791, 0.9371], ["N", 0.3286, 0.9021, 0.5577], ["Ba", 0.0963, 0.1787, 0.6365], ["Pr", 0.3216, 0.6595, 0.7714], ["Pr", 0.2647, 0.9829, 0.9421], ["Ba", 0.6953, 0.0982, 0.9377], ["O", 0.83, 0.696, 0.5648], ["N", 0.5029, 0.1782, 0.9738], ["O", 0.1088, 0.8803, 0.8182], ["Pr", 0.6088, 0.4565, 0.9438], ["O", 0.446, 0.2528, 0.8287], ["Pr", 0.8665, 0.855, 0.9343], ["N", 0.3318, 0.3306, 0.5503], ["Pr", 0.1439, 0.4991, 0.7185], ["Pr", 0.852, 0.2708, 0.7631], ["Pr", 0.2105, 0.7484, 0.8275], ["Ba", 0.0552, 0.7076, 0.5868], ["Pr", 0.4896, 0.8411, 0.5806], ["O", 0.2852, 0.563, 0.6823], ["O", 0.0485, 0.3619, 0.8623], ["Pr", 0.5524, 0.2787, 0.6359], ["O", 0.9599, 0.5334, 0.8233], ["N", 0.2747, 0.7937, 0.9704], ["Pr", 0.0697, 0.3817, 0.8136], ["N", 0.3193, 0.1112, 0.6168], ["N", 0.9496, 0.1655, 0.7356], ["O", 0.7265, 0.6299, 0.8411], ["O", 0.4212, 0.5157, 0.8662], ["Ba", 0.3449, 0.25, 0.8709], ["Pr", 0.3288, 0.1156, 0.5746], ["Pr", 0.899, 0.1054, 0.8767], ["O", 0.5747, 0.7837, 0.6619], ["O", 0.0945, 0.086, 0.8632], ["N", 0.0806, 0.4545, 0.7673], ["Ba", 0.7241, 0.4713, 0.7027]]}, "definitions": "The barrier for holes is the channel's valence edge less the insulator's, and that for electrons is the insulator's conduction edge less the channel's. By our own rule, the glass's valence edge passes over one filled level for every 20 anions, which in oxides usually puts it 0.2 to 0.7 eV under the highest, and with nitrogen can put it further. Its conduction edge passes over up to as many empty levels that are spread over fewer than ten atoms.", "run_times": ["r²SCAN and HSE06 on the channel's crystal in our DFT code (4 atoms): 11 s on 16 vCPUs (Intel Xeon).", "melt, quench and vibrations of the glass with PET-MAD, 6 runs (87 atoms): 2,075 to 2,627 s each on 4 vCPUs (AMD EPYC).", "r²SCAN relaxation of the glass in our DFT code, 6 runs (87 atoms): 172 to 889 s each on 16 vCPUs (AMD EPYC).", "levels of the glass in our DFT code, once with HSE06 and twice with dielectric-dependent PBE0, 6 runs (87 atoms): 322 to 869 s each on 16 vCPUs (AMD EPYC, Intel Xeon).", "melt and quench of the insulator on the channel with PET-MAD, 10 runs (278 atoms): 1,157 to 2,460 s each on 16 vCPUs (AMD EPYC).", "r²SCAN relaxation of the stack in our DFT code, 10 runs (368 atoms): 766 to 3,175 s each on 16 vCPUs (AMD EPYC, Intel Xeon)."]}